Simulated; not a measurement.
{"formula": "BaZnP2O7", "space_group": "P-1", "property": "point defect", "of": {"defect": "interstitial Zn"}, "method": {"name": "HSE06 supercell at one k-point, with the atoms held where r²SCAN left them after a search in PBEsol, and corrected for its size", "program": "VASP 6.6.1, with our DFT code for the band gap and the permittivities, and pydefect 0.10.1 for the correction"}, "notes": ["Charges from +2 to 0 were calculated, in a supercell of 88 atoms whose images lie 10.3 Å apart. There, at one mean-value k-point, away from Γ, VASP relaxed eight defect structures with PBEsol, and then, with r²SCAN, the best at each charge that the defect held. A relaxation stops, often at its first step in the second functional, once it is predicted to gain under 4 meV more in the first or 8 meV in the second, and that gain is counted. One that runs out of steps may have up to 50 meV left. The size correction (after Kumagai and Oba) uses a static permittivity of 7.0 to 10.5 by axis.", "Only its likeliest places were calculated, so a lower one may have been missed. Only the nearest neighbours are listed, so longer bonds may be left out.", "The remaining notes are on the crystal's structure and ground state.", "The gap in r²SCAN is typically 20 to 30% too narrow, by our tests."], "caution": "Some of these results are doubtful; see the notes after them.", "structure": {"cell": {"a": 5.311, "b": 7.357, "c": 7.595, "alpha": 102.57, "beta": 92.5, "gamma": 94.11}, "sites": [["Ba", "2i", 0.2018, 0.2765, 0.4317], ["Zn", "2i", 0.2007, 0.1119, 0.8946], ["P", "2i", 0.2972, 0.7689, 0.2855], ["P", "2i", 0.2949, 0.6887, 0.8998], ["O", "2i", 0.0677, 0.8857, 0.2974], ["O", "2i", 0.1112, 0.8447, 0.9061], ["O", "2i", 0.2153, 0.5218, 0.7534], ["O", "2i", 0.2702, 0.6275, 0.0901], ["O", "2i", 0.2951, 0.6521, 0.426], ["O", "2i", 0.4315, 0.2311, 0.1031], ["O", "2i", 0.4559, 0.1087, 0.7033]], "relaxed_in": "r²SCAN", "starting_structure": "a measured one from the Crystallography Open Database"}, "values": {"host_band_gap_eV": 6.51, "stable_charges": [2, 0], "further_charges_may_be_stable": true, "transition_levels": [{"charges": "+2/0", "above_valence_band_eV": 3.97, "below_conduction_band_eV": 2.54}]}, "ground_state": {"method": "r²SCAN", "program": "our DFT code", "energy_above_hull_meV_per_atom": 0, "magnetic_order": "none"}, "notes_on_the_results": {"notes": ["VASP then ran HSE06 on three of the defect's structures and on the perfect cell, with the atoms held. Those are the states that were stable in r²SCAN or might become so, and the hybrid hasn't tested any other charge. The valence-band top is the perfect cell's highest level, moved by r²SCAN's step from its k-point to the true top, and the gap of 6.5 eV is HSE06's by our DFT code.", "As the Fermi level rises through the gap, the defect's charge goes from +2 to 0. (+2/0) lies 3.97 eV above the valence-band top and 2.54 eV below the conduction-band bottom. It takes more than one electron at once (negative U), and there the charge +1 lies 0.17 eV higher. No negative state was found to be stable in the gap.", "Counting from the valence-band top, the study from r²SCAN's energies, in the same gap, has (+2/0) at 3.89 eV.", "At a charge of +2, it has 4 O at 1.87 to 2.22 Å, and one Zn atom has moved 1.3 Å away from it. At a charge of 0, it has 2 O at 2.03 to 2.13 Å and 1 Zn at 2.22 Å.", "No run was made at a negative charge, since the search stops where PBEsol shows no level of the defect's own for more electrons, so such a state isn't ruled out.", "HSE06 often makes so wide a gap too narrow, by a few tenths of an eV or, in the widest, by over 2 eV, so levels may lie further from one edge or both than is given, and one just inside the true gap may be missed."], "on_the_method": {"known_error": "This sort of defect wasn't checked systematically, but donors' levels deeper than 0.1 eV were 0.3 eV from measured ones on average, and anion vacancies' 0.5 eV."}}, "run_times": {"this_property": ["Our DFT code, r²SCAN single point (22 atoms, 36 k-points): 15 s on 4 vCPUs (AMD EPYC).", "Our DFT code, HSE06 single point with band energies (22 atoms, 24 k-points, bands at 1 k-point): 89 s on 16 vCPUs (AMD EPYC).", "Our DFT code, r²SCAN single point with band energies (22 atoms, 72 k-points, bands at 4 k-points): 10 s on 16 vCPUs (AMD EPYC).", "Our DFT code, r²SCAN DFPT Γ-point phonons, permittivity and Born charges with their ground state (22 atoms, 36 k-points, further k-points of its own for the field's response): 50 s on 16 vCPUs (AMD EPYC).", "pydefect, finite-size charge corrections, 10 runs: 2 to 3 s each on 4 vCPUs, summing to 23 s.", "Its runs, timed or not, include those on the perfect crystal, and the semilocal search for the defect's structures."]}}